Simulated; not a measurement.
{"formula": "CaPtGe2", "space_group": "Cmcm", "property": "Seebeck coefficient against doping and temperature", "of": {"carriers": "holes"}, "method": {"name": "Boltzmann equation at a constant relaxation time, on HSE06's bands with spin–orbit coupling, as our own script fitted them to its levels and r²SCAN's", "program": "The DFT code and BoltzTraP2 26.3.1", "known_error": "In our tests on five undoped semimetals at 300 K, it had the wrong sign in two, and missed the measured coefficients by 8 to 79 μV/K, while it gave another, Fe₂VAl, a false gap of about 1 eV. In later tests with the DFT code on ScAs and WSi₂, whose bands overlap by over 1 eV, it had the right signs, and missed their small coefficients by up to 7 μV/K. Our only test on a doped crystal whose bands overlap by over 0.1 eV in r²SCAN was Cu₃SbSe₄, which is really a semiconductor, and there it missed measured coefficients by up to 370 μV/K."}, "notes": ["Each mass is that of one parabolic band with as many holes and the same conductivity or Seebeck coefficient. Those are of the holes alone, and count the undoped crystal's own among them. The Seebeck mass is null where no such band was found.", "The values without an axis are for grains of all orientations side by side.", "While one sign of carrier conducts, the coefficient depends on how the relaxation time changes with energy, and not on its length. The second set of values has scattering in proportion to the density of states, which in doped crystals missed measurements by more, nearly always falling short, and sometimes had the wrong sign. Among undoped semimetals it had the measured sign in CoSi, NbP, NbAs, TaAs and ScAs, but on r²SCAN's bands not in Fe₂VAl.", "Doping only moves the Fermi level in the static crystal's bands, which is crude at 10²¹ per cm³. Phonon drag and polarons are left out, and whether the crystal can be so doped or so heated isn't calculated."], "caution": "Some of these results are doubtful; see the notes after them.", "values": {"seebeck_coefficient_microvolt_per_K": null}, "structure": {"cell": {"a": 4.446, "b": 15.975, "c": 8.866}, "sites": [["Ca", "4a", 0, 0, 0], ["Ca", "4c", 0, 0.2012, 0.25], ["Pt", "8f", 0, 0.3511, 0.4993], ["Ge", "4c", 0, 0.4211, 0.25], ["Ge", "4c", 0, 0.5738, 0.25], ["Ge", "8f", 0, 0.1967, 0.6017]], "relaxed_in": "r²SCAN", "starting_structure": "a calculated one from the Open Quantum Materials Database"}, "ground_state": {"method": "r²SCAN", "program": "dft", "energy_above_hull_meV_per_atom": 0, "magnetic_order": "none"}, "notes_on_the_results": {"notes": ["The interpolation misses further points by about 13 meV, which is more than our check allows. So the figures are only a guide, and aren't counted as this crystal's values.", "The bands are r²SCAN's, corrected by a fit to HSE06's own levels at 48 k-points. Near the edges the fit misses a point that is left out of it by about 13 meV, on average.", "The bands have an overlap of 2.17 eV, against an overlap of 1.84 eV in r²SCAN with spin–orbit coupling. A narrow gap or an overlap can change much with the method, and these results with it. HSE06 was made self-consistent on a thin k-mesh, which can widen a narrow gap by about 0.05 eV.", "Within 0.3 eV of their top, the valence bands have maxima at Γ (one valley).", "BoltzTraP2 interpolated the bands from 733 k-points that symmetry leaves distinct, and misses further points in and around the overlap by about 13 meV.", "If the real crystal has a gap, even HSE06 may leave it too narrow or closed, since the structure was relaxed without one, which can move the bonds that set it.", "The undoped crystal's own electrons and holes change the coefficient by 10 μV/K or more up to 10²¹ per cm³ at 300 K, up to 10²¹ at 600 K and up to 10²¹ at 900 K, and the second set's often at heavier doping and lower temperature too. Those values, of which some even have their sign reversed, hang on the overlap, and on giving electrons and holes the same relaxation time.", "The undoped values hang on the overlap, and the coefficient above all on the assumption that electrons and holes have the same relaxation time.", "No doping that was calculated gives the coefficient the carriers' own sign, so they have no power factor."]}, "run_times": {"this_property": ["r²SCAN+SOC single point with band energies, 16 runs (16 atoms, 162 k-points): from 33 s (bands at 6 k-points) to 1.7 min (bands at 65 k-points) on 16 vCPUs (AMD EPYC), summing to 20 min.", "Gaussian-process model of a hybrid's correction to the bands, 4 runs: 1 to 2 s each on 4 vCPUs (AMD EPYC), summing to 7 s.", "HSE06+SOC single point with band energies, 6 runs (16 atoms, 12 k-points, light settings): from 63 s (bands at 6 k-points) to 87 s (bands at 9 k-points) on 32 vCPUs (AMD EPYC), summing to 7.2 min.", "BoltzTraP2, band interpolation and Boltzmann transport (16 atoms, 18 bands, 733 irreducible k-points): 18 s on 4 vCPUs (AMD EPYC).", "BoltzTraP2, band interpolation and search for valleys (16 atoms, 18 bands, 733 irreducible k-points): 12 s on 4 vCPUs (AMD EPYC).", "Together these used 9.3 vCPU-hours."]}}